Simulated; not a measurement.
{"material": "amorphous Ga₀.₉Hf₀.₁O₁.₅₅ on Ge₇Sn", "family": "amorphous insulators on silicon, germanium and other cubic channels", "design": {"channel": "Ge7Sn", "host": "Ga", "guest": "Hf", "share": 0.1, "nitrogen": 0}, "what": "one cell of amorphous Ga₀.₉Hf₀.₁O₁.₅₅", "formula": "Ga42Hf5O73", "method": "Quenched from the melt with the learned potential PET-MAD, which also gave the vibrations, and relaxed with its cell in r²SCAN (our DFT code). The gap with vibrations is from one snapshot, so its difference from the gap at rest is noisy. A gap is at Γ. It passes over one filled level for every 20 anions, and up to as many empty ones that are spread over fewer than ten atoms. The optical permittivity is from r²SCAN in VASP.", "check_against_measurements": {"summary": "This method failed its check, against internal photoemission from one group on 12 channels and photoemission from seven groups on silicon. Between channels, a change in the insulator's conduction edge over the channel's valence edge was 0.68 eV off (root mean square), where 0.5 was allowed and predicting no change gives 0.70. A change of insulator was 0.69 eV off for electrons, against 0.64, and 0.87 for holes, against 0.92. Without silica, both were about twice as far off as predicting no change. Against internal photoemission, the conduction edges of insulators other than silica lay 0.5 eV too low on silicon, on average, and 0.5 eV too high on germanium. Barriers for holes were 0.7 eV too high on average, and Al₂O₃'s and HfO₂'s on silicon 0.9 to 2.3 eV too high. Nine of the alloy channels weren't compared, SiGe among them. The channel's gap, which the barrier for electrons subtracts, is unchecked, as are the density, the permittivity and the bonds.", "properties": {}}, "caveats": ["By our own rule, a cell is partly crystallised if its cations' strongest Bragg peak is over half a perfect crystal's. Glassy ones have 0.15 to 0.4 of it, and some lie between.", "The hybrid's gaps of these glasses can miss those of real films by about 2 eV either way. Silica's is 9.9 eV against a measured 8.9 (Afanas'ev and Stesmans, 2000)."], "quench_ps": 14.7, "partly_crystallised": false, "density_g_cm3": 5.607, "optical_permittivity_zz": 3.497, "gap_ev": {"r2scan": 3.005, "hse06": 4.165, "dielectric_dependent_pbe0": 5.268, "dielectric_dependent_pbe0_with_vibrations": 4.856}, "cations": {"Ga": {"anions_around": 4.5, "median_bond_angstrom": 1.884}, "Hf": {"anions_around": 6.6, "median_bond_angstrom": 2.121}}, "largest_force_left_ev_angstrom": 0.031, "structure_from_learned_potential": {"lattice_angstrom": [[11.413, 0.0, 0.0], [0.0, 11.413, 0.0], [0.0, 0.0, 11.413]], "sites_fractional": [["O", 0.4492, 0.2496, 0.0755], ["O", 0.317, 0.0185, 0.5526], ["O", 0.7281, 0.8494, 0.6437], ["O", 0.4135, 0.3496, 0.8805], ["O", 0.4217, 0.8572, 0.7499], ["Ga", 0.7114, 0.2944, 0.7854], ["Ga", 0.5711, 0.8601, 0.6868], ["O", 0.9513, 0.3816, 0.311], ["O", 0.4721, 0.7116, 0.318], ["O", 0.7226, 0.7348, 0.4281], ["O", 0.744, 0.5778, 0.254], ["O", 0.5142, 0.77, 0.5592], ["Ga", 0.3882, 0.0064, 0.4089], ["O", 0.8457, 0.3417, 0.8556], ["Ga", 0.1278, 0.0682, 0.0859], ["O", 0.1852, 0.7845, 0.177], ["Ga", 0.5469, 0.3602, 0.9901], ["O", 0.7335, 0.3787, 0.376], ["O", 0.3526, 0.5701, 0.4933], ["Ga", 0.7158, 0.4846, 0.1253], ["Ga", 0.4205, 0.1149, 0.1747], ["Hf", 0.8025, 0.7546, 0.2645], ["Ga", 0.6417, 0.0464, 0.3271], ["Ga", 0.9832, 0.2558, 0.9171], ["Ga", 0.948, 0.8712, 0.5145], ["O", 0.2769, 0.8122, 0.9192], ["O", 0.6932, 0.3289, 0.0968], ["O", 0.3657, 0.6277, 0.1343], ["Ga", 0.4534, 0.5571, 0.3647], ["O", 0.9282, 0.985, 0.6291], ["Hf", 0.3075, 0.2235, 0.962], ["O", 0.7791, 0.1403, 0.7172], ["O", 0.4114, 0.4234, 0.2875], ["Ga", 0.5153, 0.6649, 0.0632], ["O", 0.8854, 0.8889, 0.3651], ["Ga", 0.3597, 0.2942, 0.3866], ["Hf", 0.3431, 0.0172, 0.7423], ["O", 0.0851, 0.6292, 0.0497], ["O", 0.5706, 0.5281, 0.4722], ["O", 0.7375, 0.9798, 0.042], ["Ga", 0.5744, 0.8037, 0.4087], ["Ga", 0.5547, 0.2035, 0.5656], ["Ga", 0.5621, 0.0821, 0.8405], ["Ga", 0.6162, 0.896, 0.1142], ["O", 0.0822, 0.9388, 0.991], ["Ga", 0.0905, 0.655, 0.2142], ["O", 0.0318, 0.4159, 0.9333], ["O", 0.9207, 0.1417, 0.4324], ["O", 0.6649, 0.1567, 0.4514], ["O", 0.2723, 0.1824, 0.7832], ["Ga", 0.6379, 0.5872, 0.8253], ["O", 0.4266, 0.2889, 0.5281], ["Ga", 0.9755, 0.0233, 0.3358], ["Ga", 0.0391, 0.6798, 0.7142], ["Ga", 0.0539, 0.9214, 0.8251], ["O", 0.4183, 0.1514, 0.3316], ["O", 0.9671, 0.534, 0.7336], ["O", 0.825, 0.5409, 0.5117], ["O", 0.2828, 0.098, 0.0979], ["O", 0.4129, 0.0698, 0.9005], ["Ga", 0.2183, 0.5414, 0.5733], ["Ga", 0.768, 0.6962, 0.5813], ["O", 0.0055, 0.032, 0.1817], ["Ga", 0.7914, 0.9725, 0.7418], ["O", 0.4176, 0.588, 0.7262], ["O", 0.7695, 0.1331, 0.2506], ["O", 0.8896, 0.1502, 0.0094], ["O", 0.637, 0.2035, 0.9106], ["O", 0.2642, 0.5683, 0.8821], ["O", 0.5426, 0.9628, 0.4334], ["Ga", 0.4933, 0.6124, 0.589], ["O", 0.1244, 0.1924, 0.9804], ["O", 0.6552, 0.6062, 0.6651], ["O", 0.25, 0.3909, 0.0569], ["Ga", 0.1034, 0.4017, 0.3507], ["Ga", 0.8922, 0.4939, 0.8842], ["O", 0.0822, 0.9462, 0.4463], ["O", 0.2081, 0.2871, 0.3456], ["Ga", 0.6906, 0.432, 0.5238], ["O", 0.571, 0.059, 0.1662], ["O", 0.3486, 0.9365, 0.2747], ["O", 0.6415, 0.9465, 0.8164], ["O", 0.6722, 0.8852, 0.2699], ["O", 0.5067, 0.093, 0.6821], ["Ga", 0.3678, 0.7128, 0.8359], ["Ga", 0.1566, 0.0251, 0.5611], ["O", 0.5237, 0.6784, 0.8995], ["Ga", 0.95, 0.4652, 0.5901], ["Ga", 0.1708, 0.2624, 0.6923], ["Ga", 0.9042, 0.9632, 0.0308], ["Ga", 0.8559, 0.5044, 0.345], ["O", 0.9318, 0.7352, 0.5961], ["O", 0.6333, 0.4306, 0.8614], ["O", 0.1759, 0.5259, 0.2655], ["Ga", 0.1562, 0.5008, 0.9799], ["Ga", 0.8159, 0.6988, 0.0062], ["O", 0.8448, 0.5387, 0.0416], ["O", 0.6409, 0.3273, 0.6389], ["Ga", 0.3443, 0.4606, 0.792], ["O", 0.9001, 0.9553, 0.8612], ["O", 0.0861, 0.4743, 0.502], ["O", 0.7925, 0.6438, 0.8562], ["O", 0.0427, 0.7623, 0.8494], ["O", 0.9531, 0.6517, 0.2994], ["Ga", 0.801, 0.2359, 0.3757], ["Hf", 0.7302, 0.1595, 0.078], ["O", 0.0245, 0.226, 0.7599], ["O", 0.1127, 0.1789, 0.5663], ["O", 0.4732, 0.8242, 0.0942], ["Ga", 0.1503, 0.7762, 0.0056], ["O", 0.179, 0.675, 0.6451], ["O", 0.1651, 0.9694, 0.7193], ["Ga", 0.353, 0.7895, 0.2071], ["Ga", 0.3091, 0.4805, 0.1753], ["Hf", 0.9275, 0.1699, 0.6187], ["O", 0.2344, 0.4109, 0.6814], ["O", 0.5623, 0.508, 0.0771], ["O", 0.8965, 0.806, 0.0992], ["O", 0.6809, 0.7321, 0.0963], ["O", 0.873, 0.328, 0.5761]]}, "structure_after_r2scan": {"lattice_angstrom": [[11.61, -0.267, 0.283], [-0.267, 11.176, 0.152], [0.283, 0.152, 11.402]], "sites_fractional": [["O", 0.4497, 0.2449, 0.0718], ["O", 0.3186, 0.9999, 0.5591], ["O", 0.7293, 0.866, 0.6251], ["O", 0.4168, 0.3546, 0.88], ["O", 0.4285, 0.8476, 0.7402], ["Ga", 0.7193, 0.288, 0.7821], ["Ga", 0.57, 0.8896, 0.6624], ["O", 0.9522, 0.3786, 0.3242], ["O", 0.4814, 0.7121, 0.3083], ["O", 0.7225, 0.727, 0.4248], ["O", 0.7623, 0.579, 0.2428], ["O", 0.5237, 0.772, 0.5524], ["Ga", 0.3909, 0.9988, 0.4132], ["O", 0.8488, 0.3246, 0.8628], ["Ga", 0.1302, 0.0625, 0.0848], ["O", 0.1912, 0.7943, 0.1619], ["Ga", 0.551, 0.3614, 0.9876], ["O", 0.7357, 0.3821, 0.3851], ["O", 0.35, 0.574, 0.4919], ["Ga", 0.7123, 0.4958, 0.1182], ["Ga", 0.4184, 0.1051, 0.1781], ["Hf", 0.8149, 0.7596, 0.2668], ["Ga", 0.6465, 0.0536, 0.3254], ["Ga", 0.9932, 0.2487, 0.92], ["Ga", 0.9474, 0.8765, 0.521], ["O", 0.2715, 0.829, 0.8921], ["O", 0.6956, 0.3358, 0.0914], ["O", 0.3643, 0.6295, 0.1353], ["Ga", 0.453, 0.5574, 0.3635], ["O", 0.9396, 0.9802, 0.6457], ["Hf", 0.3148, 0.2159, 0.9592], ["O", 0.7845, 0.1333, 0.7185], ["O", 0.4084, 0.4227, 0.2888], ["Ga", 0.5142, 0.666, 0.06], ["O", 0.8886, 0.8914, 0.3729], ["Ga", 0.3575, 0.29, 0.3945], ["Hf", 0.3284, 0.9856, 0.762], ["O", 0.0869, 0.6311, 0.0514], ["O", 0.5622, 0.5205, 0.4704], ["O", 0.7342, 0.9852, 0.0406], ["Ga", 0.5815, 0.8025, 0.3986], ["Ga", 0.5555, 0.1964, 0.566], ["Ga", 0.5597, 0.0696, 0.8425], ["Ga", 0.6171, 0.8944, 0.1179], ["O", 0.0763, 0.9424, 0.9834], ["Ga", 0.0967, 0.6597, 0.213], ["O", 0.0313, 0.412, 0.9449], ["O", 0.9222, 0.1433, 0.4386], ["O", 0.6693, 0.1559, 0.453], ["O", 0.2808, 0.1695, 0.7818], ["Ga", 0.6378, 0.5954, 0.8218], ["O", 0.4268, 0.275, 0.5322], ["Ga", 0.9832, 0.0305, 0.3407], ["Ga", 0.0315, 0.683, 0.7163], ["Ga", 0.0332, 0.9239, 0.8179], ["O", 0.4087, 0.1494, 0.333], ["O", 0.952, 0.5354, 0.7409], ["O", 0.8272, 0.5435, 0.5129], ["O", 0.2824, 0.091, 0.1018], ["O", 0.4104, 0.0601, 0.9019], ["Ga", 0.2179, 0.5432, 0.5806], ["Ga", 0.7629, 0.7037, 0.5814], ["O", 0.0075, 0.0335, 0.1856], ["Ga", 0.7855, 0.964, 0.749], ["O", 0.4082, 0.5908, 0.7185], ["O", 0.7753, 0.1462, 0.2484], ["O", 0.8951, 0.1464, 0.0162], ["O", 0.635, 0.1965, 0.909], ["O", 0.2625, 0.5723, 0.8849], ["O", 0.5423, 0.9624, 0.4282], ["Ga", 0.4929, 0.6133, 0.5846], ["O", 0.1337, 0.1925, 0.9791], ["O", 0.6515, 0.596, 0.6572], ["O", 0.2491, 0.39, 0.0626], ["Ga", 0.1024, 0.4016, 0.3633], ["Ga", 0.8975, 0.4774, 0.8904], ["O", 0.0841, 0.952, 0.4468], ["O", 0.2081, 0.2917, 0.356], ["Ga", 0.6837, 0.4408, 0.53], ["O", 0.5741, 0.0657, 0.1719], ["O", 0.3572, 0.9344, 0.2742], ["O", 0.6355, 0.9343, 0.8168], ["O", 0.6813, 0.8882, 0.2683], ["O", 0.5178, 0.0657, 0.6764], ["Ga", 0.3696, 0.7115, 0.8332], ["Ga", 0.1642, 0.0217, 0.5617], ["O", 0.5097, 0.6644, 0.8978], ["Ga", 0.9443, 0.4715, 0.5935], ["Ga", 0.1819, 0.2505, 0.6959], ["Ga", 0.8995, 0.9723, 0.0336], ["Ga", 0.8579, 0.5054, 0.3464], ["O", 0.9265, 0.7352, 0.602], ["O", 0.6474, 0.4338, 0.8601], ["O", 0.1731, 0.5282, 0.2671], ["Ga", 0.1564, 0.4984, 0.9913], ["Ga", 0.8024, 0.7221, 0.986], ["O", 0.8321, 0.5573, 0.0124], ["O", 0.6402, 0.3201, 0.6428], ["Ga", 0.3406, 0.461, 0.7966], ["O", 0.8862, 0.9464, 0.8692], ["O", 0.0861, 0.4756, 0.5115], ["O", 0.7638, 0.6994, 0.8374], ["O", 0.0339, 0.7607, 0.8536], ["O", 0.96, 0.6583, 0.3018], ["Ga", 0.8094, 0.2417, 0.3796], ["Hf", 0.7296, 0.1653, 0.0771], ["O", 0.0322, 0.2173, 0.7645], ["O", 0.1219, 0.1765, 0.568], ["O", 0.4737, 0.8327, 0.0837], ["Ga", 0.145, 0.7844, 0.9913], ["O", 0.1712, 0.6772, 0.6463], ["O", 0.1572, 0.9631, 0.7199], ["Ga", 0.3532, 0.7922, 0.197], ["Ga", 0.3065, 0.4759, 0.1813], ["Hf", 0.9368, 0.1694, 0.623], ["O", 0.2335, 0.4091, 0.6899], ["O", 0.5607, 0.5071, 0.0784], ["O", 0.8855, 0.812, 0.0961], ["O", 0.6704, 0.7317, 0.0899], ["O", 0.8751, 0.3257, 0.5917]]}, "run_times": ["r²SCAN and HSE06 on the channel's crystal in our DFT code (8 atoms): 55 s on 16 vCPUs (Intel Xeon).", "melt, quench and vibrations of the glass with PET-MAD, 6 runs (120 atoms): 2,593 to 2,874 s each on 4 vCPUs (AMD EPYC).", "r²SCAN relaxation of the glass in our DFT code, 6 runs (120 atoms): 208 to 909 s each on 16 vCPUs (AMD EPYC, Intel Xeon).", "levels of the glass in our DFT code, once with HSE06 and twice with dielectric-dependent PBE0, 6 runs (120 atoms): 415 to 1,217 s each on 16 vCPUs (AMD EPYC, Intel Xeon).", "melt and quench of the insulator on the channel with PET-MAD, 10 runs (257 atoms): 720 to 2,070 s each on 16 vCPUs (AMD EPYC, Intel Xeon).", "r²SCAN relaxation of the stack in our DFT code, 10 runs (257 atoms): 458 to 1,048 s each on 16 vCPUs (AMD EPYC, Intel Xeon)."]}